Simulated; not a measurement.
{"film": "amorphous In–Ga–Zn oxide (In:Ga:Zn = 1:3:6)", "defect": "none", "method": "Plane-wave PAW DFT in VASP 6.6.1, with the potentials In_d, Ga_d_GW, Zn, O and H, at 450 eV, in a periodic amorphous cell of about 72 metal atoms, made self-consistent at the one k-point (¼, ¼, ¼). Each run begins with a rough one in PBEsol, which in a charged cell gives a BRMIX warning, as it starts from neutral atoms. Every run is a single point at a structure that r²SCAN relaxed in our DFT code, in a cell that a learned potential had quenched. r²SCAN and LAK are meta-GGAs, and HSE06 is a screened hybrid. A shift is a core electron's binding energy, as XPS sees it, less its element's mean in the perfect cell. An initial-state shift has no hole, and is that of the depth of r²SCAN's 1s level, for the metals too. A shift with the hole comes from the cost in total energy of taking an electron from one atom's O 1s, In 3d, Ga 2p or Zn 2p shell and out of the cell, while the valence electrons relax, without spin, and the atoms and the other core electrons are held. That cost less the 1s level's depth is set against its mean over eight O, or two atoms of that metal, drawn at random from the perfect cell, and the difference is added to the initial-state shift. So a cell's drawn atoms of one element have the same mean shift in every method, and the methods' agreement on the metals is partly by construction. The crystals were relaxed in r²SCAN in VASP, and then run likewise. In, Ga and Zn count as bonded to O within 2.65, 2.35 and 2.5 Å, and to H within 2.45, 2.2 and 2.25, and H to O within 1.3.", "film's_making": "The film is modelled by 8 cubic, periodic and stoichiometric cells of 154 atoms, with no surface and no hydrogen of their own. A learned potential cooled each from a melt, at 10 K/ps from 1,900 to 700 K, at no pressure. r²SCAN relaxed the cells to zero pressure, though a cube keeps a shear stress of about 1 GPa, and aged them: it put a vacancy (neutral, and +2) or a proton at each O, or a hydride beside each metal atom, relaxed, undid that and relaxed again, and kept any form that was over 0.04 eV lower with no O–O or metal–metal bond. A wider search can still find lower ones. A sputtered or ALD film isn't made so, and its structure may differ.", "known_errors": "An initial-state shift can have the wrong sign beside a defect: in our first 450 or so defects, r²SCAN's hole added 0.4 to 1.0 eV at a hydroxyl, and took 0.3 to 1.0 eV from a metal with trapped electrons, 0.2 ± 0.1 from a hydride's metal and 0.1 ± 0.2 from an O beside a vacancy. Beside a charged defect that was alone, with no free carriers, the shifts would be roughly 0.2 eV higher for each positive charge and lower for each negative one, which can be 100% of them, and that isn't added. The few drawn atoms leave the zero of the shifts with a hole unsure by about 0.04 eV, or 8% of a shift of 0.5 eV. In five defects' cells, a cutoff of 600 eV or four k-points moved r²SCAN's shifts by at most 0.01 eV, or 2% of their mean size. Between gases, such shifts were within about 5% of those of PySCF with all electrons, though each metal had only two or three gases. No larger cell was tried, and no second code has repeated a film.", "lab_check": "Against hydroxyls' measured O 1s shifts in eight crystalline hydroxides and oxyhydroxides, r²SCAN's were 14% (0.16 eV) off on average, mostly too small, which passes our bar of 25%. LAK's and HSE06's were 12% off. In amorphous InGaZnO₄, ZnGa₂O₄ and ZnAl₂O₄, seven separations of O 1s from a metal's line, less the same in that metal's own oxide, were 92% (0.23 eV) off in r²SCAN, which misses that bar, though the sources themselves scatter by 0.1 to 0.3 eV. The shifts of metal–metal bonds in GaSe and InSe had the right sign and were 33% too small, but are too few for a test. No shift at a vacancy or a hydride was checked.", "series": "XPS shifts: perfect cells of amorphous In–Ga–Zn oxide (In:Ga:Zn = 1:3:6)", "cell": {"name": "cell 1", "atoms": "In7 Ga21 Zn42 O84", "side_Å": 12.53, "film's_density_g/cm³": 5.44}, "atoms": [{"line": "In 3d of atom 2", "neighbours": "O at 2.05, 2.13, 2.13, 2.17 and 2.19 Å; nearest metal Zn at 2.91 Å", "initial-state_shift_in_r²SCAN_eV": -0.09, "shift_with_the_hole_eV": {"r²SCAN": -0.09, "LAK": -0.1, "HSE06": -0.08}}, {"line": "In 3d of atom 5", "neighbours": "O at 2.17, 2.17, 2.19, 2.21, 2.21 and 2.24 Å; nearest metal Zn at 2.97 Å", "initial-state_shift_in_r²SCAN_eV": -0.15, "shift_with_the_hole_eV": {"r²SCAN": -0.15, "LAK": -0.14, "HSE06": -0.16}}, {"line": "Ga 2p of atom 7", "neighbours": "O at 1.81, 1.84, 1.86 and 1.86 Å; nearest metal Zn at 2.89 Å", "initial-state_shift_in_r²SCAN_eV": -0.37, "shift_with_the_hole_eV": {"r²SCAN": -0.35, "LAK": -0.36, "HSE06": -0.37}}, {"line": "Ga 2p of atom 26", "neighbours": "O at 1.82, 1.83, 1.89 and 1.89 Å; nearest metal Zn at 2.89 Å", "initial-state_shift_in_r²SCAN_eV": -0.01, "shift_with_the_hole_eV": {"r²SCAN": -0.02, "LAK": -0.01, "HSE06": -0.01}}, {"line": "Zn 2p of atom 66", "neighbours": "O at 1.90, 2.00, 2.02 and 2.04 Å; nearest metal Zn at 2.97 Å", "initial-state_shift_in_r²SCAN_eV": -0.08, "shift_with_the_hole_eV": {"r²SCAN": -0.07, "LAK": -0.09, "HSE06": -0.09}}, {"line": "Zn 2p of atom 68", "neighbours": "O at 1.92, 1.96, 2.00 and 2.27 Å; nearest metal Zn at 2.83 Å", "initial-state_shift_in_r²SCAN_eV": 0.61, "shift_with_the_hole_eV": {"r²SCAN": 0.6, "LAK": 0.63, "HSE06": 0.62}}, {"line": "O 1s of atom 89", "neighbours_(and_how_many_O_each_metal_has)": "Ga at 1.84 Å (4 O), Zn at 1.94 Å (5 O), Zn at 2.31 Å (5 O), In at 2.34 Å (6 O)", "initial-state_shift_in_r²SCAN_eV": 0.01, "shift_with_the_hole_eV": {"r²SCAN": -0.08, "LAK": -0.08, "HSE06": -0.06}}, {"line": "O 1s of atom 95", "neighbours_(and_how_many_O_each_metal_has)": "Ga at 1.84 Å (4 O), Ga at 1.87 Å (4 O), Zn at 2.01 Å (5 O)", "initial-state_shift_in_r²SCAN_eV": 0.07, "shift_with_the_hole_eV": {"r²SCAN": 0.26, "LAK": 0.27, "HSE06": 0.3}}, {"line": "O 1s of atom 121", "neighbours_(and_how_many_O_each_metal_has)": "Ga at 1.84 Å (4 O), Zn at 2.11 Å (4 O), Zn at 2.17 Å (4 O), In at 2.19 Å (5 O)", "initial-state_shift_in_r²SCAN_eV": 0.0, "shift_with_the_hole_eV": {"r²SCAN": -0.05, "LAK": -0.06, "HSE06": -0.02}}, {"line": "O 1s of atom 123", "neighbours_(and_how_many_O_each_metal_has)": "Zn at 1.86 Å (4 O), Zn at 1.90 Å (5 O), Zn at 1.92 Å (4 O)", "initial-state_shift_in_r²SCAN_eV": -0.86, "shift_with_the_hole_eV": {"r²SCAN": -0.91, "LAK": -0.92, "HSE06": -0.98}}, {"line": "O 1s of atom 130", "neighbours_(and_how_many_O_each_metal_has)": "Zn at 1.97 Å (4 O), Zn at 2.01 Å (5 O), Zn at 2.05 Å (5 O), In at 2.10 Å (6 O)", "initial-state_shift_in_r²SCAN_eV": -0.22, "shift_with_the_hole_eV": {"r²SCAN": -0.37, "LAK": -0.38, "HSE06": -0.38}}, {"line": "O 1s of atom 138", "neighbours_(and_how_many_O_each_metal_has)": "Ga at 1.89 Å (4 O), Ga at 1.91 Å (4 O), Zn at 2.06 Å (5 O), Zn at 2.11 Å (4 O)", "initial-state_shift_in_r²SCAN_eV": 0.48, "shift_with_the_hole_eV": {"r²SCAN": 0.56, "LAK": 0.58, "HSE06": 0.6}}, {"line": "O 1s of atom 144", "neighbours_(and_how_many_O_each_metal_has)": "Ga at 1.84 Å (4 O), Zn at 2.00 Å (4 O), Zn at 2.03 Å (4 O), Zn at 2.04 Å (5 O)", "initial-state_shift_in_r²SCAN_eV": -0.02, "shift_with_the_hole_eV": {"r²SCAN": 0.08, "LAK": 0.08, "HSE06": 0.08}}, {"line": "O 1s of atom 146", "neighbours_(and_how_many_O_each_metal_has)": "Zn at 1.86 Å (4 O), Zn at 1.90 Å (4 O), Zn at 1.92 Å (4 O)", "initial-state_shift_in_r²SCAN_eV": -0.69, "shift_with_the_hole_eV": {"r²SCAN": -0.7, "LAK": -0.7, "HSE06": -0.75}}], "initial-state_shifts_of_all_its_atoms_in_r²SCAN_eV": {"In": {"atoms": 7, "standard_deviation": 0.27, "least": -0.34, "most": 0.46, "mean_by_neighbours,_where_three_or_more_have_them": {"the 3 with 5 O": -0.08, "the 3 with 6 O": -0.07}}, "Ga": {"atoms": 21, "standard_deviation": 0.25, "least": -0.49, "most": 0.51, "mean_by_neighbours,_where_three_or_more_have_them": {"the 18 with 4 O": -0.01, "the 3 with 5 O": 0.08}}, "Zn": {"atoms": 42, "standard_deviation": 0.33, "least": -0.85, "most": 0.75, "mean_by_neighbours,_where_three_or_more_have_them": {"the 30 with 4 O": -0.01, "the 10 with 5 O": -0.08}}, "O": {"atoms": 84, "standard_deviation": 0.37, "least": -1.21, "most": 0.93, "mean_by_neighbours,_where_three_or_more_have_them": {"the 10 with Ga2Zn": 0.04, "the 6 with Ga2Zn2": 0.54, "the 9 with GaZn2": -0.26, "the 17 with GaZn3": 0.09, "the 3 with In2GaZn": 0.25, "the 8 with InGaZn": -0.26, "the 8 with InGaZn2": 0.2, "the 6 with InZn3": 0.16, "the 4 with Zn3": -0.76, "the 5 with Zn4": -0.14}}}, "mean_binding_energy_of_O_1s_less_a_metal_line's,_less_the_same_in_its_crystalline_oxide_eV": {"In 3d, against In₂O₃": {"r²SCAN": 0.07, "LAK": 0.05, "HSE06": 0.01}, "Ga 2p, against β-Ga₂O₃": {"r²SCAN": -0.23, "LAK": -0.2, "HSE06": -0.27}, "Zn 2p, against ZnO": {"r²SCAN": -0.22, "LAK": -0.24, "HSE06": -0.22}}, "mean_seconds_for_one_hole_on_16_vCPUs,_with_the_last_two_starting_from_r²SCAN's_orbitals": {"the start in PBEsol": 210, "r²SCAN": 272, "LAK": 370, "HSE06": 2116}, "run_times": ["r²SCAN ground state, with core levels and field gradients, in VASP (154 atoms): 414 s on 16 vCPUs (Intel Xeon).", "single points with a core hole in r²SCAN, then LAK, then HSE06, in VASP, 14 runs (154 atoms): 2,364 to 3,841 s each on 16 vCPUs (AMD EPYC, Intel Xeon).", "LAK ground state, with core levels and field gradients, in VASP (154 atoms): 978 s on 16 vCPUs (Intel Xeon).", "HSE06 ground state, with core levels and field gradients, in VASP (154 atoms): 3,145 s on 16 vCPUs (AMD EPYC)."]}